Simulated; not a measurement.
{"formula": "Ti10ZnSb5", "space_group": "I422", "property": "optical response and colour of a metal", "method": {"name": "r²SCAN", "program": "dft", "known_error": "In our tests on 21 metals, its reflectance near 633 nm missed the measured one by 4 percentage points in the median, but by 19 to 28 in copper, TiN and AuAl₂, and in an earlier test by 38 in VN."}, "notes": ["The spectrum is that of independent particles, without local fields or spin–orbit coupling. The free electrons' damping isn't calculated, but taken as 0.1 eV. The transitions between bands are smeared by 0.1 eV, and their lifetimes, which would smooth peaks and dips, are left out.", "A reflectance is a flat surface's at normal incidence, and the colour is that of its mirror reflection in daylight. They and ε are means over polarisations. The film is free-standing and has that mean ε, and the sunlight is AM1.5G. The sphere is far smaller than the wavelength, and a value for a range is a mean over photon energy. The dip is the lowest clear local minimum from 390 to 750 nm, and its place is only rough.", "The lowest plasmon is taken as the first energy at which ε₁ rises through zero with an ε₂ under 2, or under 5 if that zero is sharp. The strongest peak of energy loss can lie far higher. Over 8 eV ε₁ often grazes zero, so the plasmon can be many eV wide, and another zero could have counted. Its energy hasn't been tested against measurement."], "values": {"unscreened_plasma_energy_of_free_electrons_eV": 2.1, "least_unscreened_plasma_energy_over_polarisations_eV": 1.57, "polarisation_of_plasmon_and_onset": "along c", "lowest_plasmon_eV": 17.61, "interband_onset_eV": null, "reflectance_percent": {"450 nm": 40, "550 nm": 43, "633 nm": 49, "650 nm": 50}, "permittivity_at_633_nm": {"ε1": 0.03, "ε2": 15}, "dip_in_reflectance": {"wavelength_nm": 470, "reflectance_percent": 39}, "interband_ε2": {"0.5 eV": 56, "0.75 eV": 48, "1 eV": 34, "1.25 eV": 27, "1.5 eV": 23, "2 eV": 14, "3 eV": 13, "5 eV": 9.8}, "colour_CIELAB": {"L*": 72, "a*": 4, "b*": 4, "C*": 5}, "sunlight_absorbed_by_an_opaque_piece_percent": 47, "daylight_through_a_10_nm_film_percent": 34, "width_of_hyperbolic_range_eV": 0.0, "absorption_of_a_small_sphere_in_water_um2_per_um3": {"400 to 700 nm": 16, "700 to 1350 nm": 5.9}, "mean_interband_ε2_from_800_to_2500_nm": 36}, "structure": {"cell": {"a": 10.473, "c": 5.26}, "sites": [["Ti", "4c", 0, 0.5, 0], ["Ti", "16k", 0.076, 0.2223, 0.2425], ["Zn", "2a", 0, 0, 0], ["Sb", "2b", 0, 0, 0.5], ["Sb", "8j", 0.1635, 0.6635, 0.25]], "relaxed_in": "r²SCAN", "starting_structure": "a guess, made by putting other elements into another crystal's structure, and relaxing or resizing it with learned potentials"}, "ground_state": {"method": "r²SCAN", "program": "dft", "energy_above_hull_meV_per_atom": 0, "magnetic_order": "none"}, "notes_on_the_results": {"notes": ["The free electrons' plasma energy is 2.10 eV (1.6 across c and 2.9 along c). The plasmon is given for light polarised along c, where the crystal conducts best. That polarisation's ε₁ first rises through zero at 1.88 eV, but with an ε₂ of 17 that is too damped to count as a plasmon. The lowest zero that is sharp, or has little loss, is the plasmon at 17.61 eV.", "Up to 8 eV, the mean ε₂ of the transitions between bands has a local peak of 11 at 6.2 eV. For light polarised along c, the ε₂ of the transitions between bands is already over 1 at 0.3 eV, the lowest energy that is looked at, so no onset is given. A clear window, in which it stays under 1 just above the plasmon, is looked for only where the plasmon lies under 5 eV.", "At 633 nm, depending on the polarisation, it reflects 48% across c and 51% along c, a contrast of 3 points.", "The absorption of a small sphere of it in water has no strong, clear peak between 0.5 and 5 eV, but rises to 44 μm² per μm³ by 5 eV. The sphere's plasmon needs ε₁ near −3.5 and a small ε₂.", "From 0.3 eV, the lowest energy that is looked at, to 0.89 eV, ε₁ is negative for one polarisation and positive for another, and that is the widest of several such stretches. But to count as hyperbolic it has to be larger in size than ε₂ in both, and no such range is 0.05 eV wide. Within that stretch it comes nearest at 0.56 eV, where ε is 11 + 58i across c and −16 + 50i along c."]}, "run_times": {"this_property": ["r²SCAN single point with independent-particle optics (16 atoms, 256 k-points, 128-point k-mesh for the optics, 239 bands, k·p interpolation between the k-points): 4.7 min on 4 vCPUs (Intel Xeon)."]}}